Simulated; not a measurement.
{"formula": "K2TiOs3O12", "space_group": "C2", "property": "refractive index and optical absorption", "method": {"name": "r²SCAN by independent particles, moved to HSE06's gap, without excitons, local fields, phonons or spin–orbit coupling", "program": "dft", "known_error": "Our tests don't cover a spectrum that fails its checks."}, "notes": ["Optical spectrum by independent particles, in the DFT code with r²SCAN, without excitons, local fields, phonons or spin–orbit coupling. Every transition is moved up by 0.86 eV, which makes the least direct gap 0.93 eV, as in HSE06. That is also its band gap.", "Coordinates of k are in the reciprocal axes of the conventional cell.", "The remaining notes are on the crystal's structure and ground state.", "The magnetic orders were compared without spin–orbit coupling, which is strong on Os, and can change which is lowest.", "r²SCAN can choose the wrong magnetic order, or give one to a crystal that really has none."], "caution": "Some of these results are doubtful; see the notes after them.", "structure": {"cell": {"a": 12.36, "b": 7.166, "c": 12.398, "beta": 108.73}, "sites": [["K", "4c", 0.1793, 0, 0.0777], ["K", "4c", 0.1894, 0.5436, 0.5612], ["Ti", "4c", 0.2471, 0.9696, 0.7358], ["Os", "2a", 0, 0.4535, 0], ["Os", "2b", 0, 0.9612, 0.5], ["Os", "4c", 0.0046, 0.2107, 0.7513], ["Os", "4c", 0.0079, 0.7114, 0.7529], ["O", "4c", 0.0194, 0.7584, 0.404], ["O", "4c", 0.0228, 0.1425, 0.4022], ["O", "4c", 0.0275, 0.9604, 0.2143], ["O", "4c", 0.0332, 0.2549, 0.9142], ["O", "4c", 0.0361, 0.4551, 0.7182], ["O", "4c", 0.0366, 0.6445, 0.9055], ["O", "4c", 0.1445, 0.4696, 0.0903], ["O", "4c", 0.1483, 0.6513, 0.2786], ["O", "4c", 0.1487, 0.2675, 0.2747], ["O", "4c", 0.1593, 0.1474, 0.7885], ["O", "4c", 0.1624, 0.7685, 0.7843], ["O", "4c", 0.1638, 0.9539, 0.5841]], "relaxed_in": "r²SCAN", "starting_structure": "a calculated one from the Alexandria database"}, "values": {"refractive_index_at_589_nm": null, "onset_of_direct_absorption_at_1_per_μm_eV": null}, "ground_state": {"method": "r²SCAN", "program": "dft", "energy_above_hull_meV_per_atom": 51, "magnetic_order": "ferrimagnetic", "kind_of_order_is_decided_in_this_method": false}, "notes_on_the_results": {"notes": ["The unshifted direct gap is under 0.15 eV. The dipoles grow as one over that gap, and a shift doesn't shrink them, so the absorption near the edge can be far too high. So none of the figures in these notes is given as a value.", "The transition across r²SCAN's least direct gap, at the zone-boundary point k = (0, 0, 0.5), is forbidden or nearly so: its Kane energy 2|p|²/m is under 0.01 eV. The first one at that point whose mean Kane energy is 1 eV or more lies 2.67 eV higher.", "Averaged over polarisations, absorption reaches 1 per μm (10⁴ cm⁻¹) at 1.01 eV, which is 0.08 eV above the band gap of 0.93 eV, and 10 per μm at 1.15 eV. At 589 nm (2.10 eV) it is 40 per μm.", "Some polarisation reaches 1 per μm at 0.94 eV, and at 1.10 eV all of them do, a spread of 0.16 eV. The first polarisation lies along b and the last perpendicular to the bc plane, 90° apart.", "Up to 8 eV, the mean ε₂, smoothed by 0.1 eV, has peaks of 17 at 1.7 eV, 10 at 3.9 eV and 3.5 at 5.8 eV.", "With the ions held, the mean permittivity is 12.25 in the static limit, for a long-wave index of 3.50 and a birefringence of 0.887. At 589 nm the mean refractive index is 2.10 (1.90 along c, 2.52 along b and 2.12 perpendicular to the bc plane), with a birefringence of 0.612. That photon's energy lies above the direct gap, so the index there is the real part of a complex one, and can change fast with the wavelength. The mean index doesn't rise from 656 nm to 486, where it is 2.88 and 1.72, so it has no Abbe number.", "Sunlight (AM1.5G) offers 51.9 mA/cm² above the band gap of 0.93 eV, of which a film 500 nm thick on a mirror, with no reflection at its front, absorbs 48.9. With only the radiative loss of a perfect absorber with that gap, the film's efficiency would be 28.7%.", "The shift exceeds the gap that it corrects, so the strength of the absorption near the edge is uncertain. In a magnet one shift for all transitions is crude, and those within an ion's own shell, which colour many such crystals, are missing. If p, d or f levels of Os form a band edge, spin–orbit coupling mixes them, which can brighten a weak or forbidden transition, though not one that parity forbids, and can shrink the spread between polarisations.", "HSE06 can hold up moments and open a false gap in a compound of a 4d or 5d metal that is really a metal, as many ruthenates and molybdates are.", "The remaining notes are on the crystal's structure and ground state.", "The crystal's relaxation began in space group R-3m with 18 atoms in the primitive cell, and didn't keep that symmetry.", "The magnetic order is undecided, since most of the net moment is that of Os spins, alone or in chains or layers, on which the other spins' couplings largely cancel, and no order was obtained that differs only in that these alternate.", "Against the structure on which the magnetic orders were first compared, the lowest one's relaxation shifts atoms by up to 0.56 Å.", "Without a U, the gap in r²SCAN of a compound with moments on an open d shell can be several times too narrow."]}, "run_times": {"this_property": ["HSE06 single point with band energies, 3 runs (36 atoms, 15 k-points, spin-polarised): from 2.0 min (bands at 7 k-points) to 4.1 min (bands at 5 k-points) on 16 vCPUs, summing to 8.3 min.", "PBEsol+U single point, 7 runs (36 atoms, 4 k-points, spin-polarised): 7 to 13 s each on 4 vCPUs (AMD EPYC), summing to 71 s.", "PBEsol+U search for the lowest filling of the orbitals (36 atoms, 4 k-points, spin-polarised, light settings): 72 s on 4 vCPUs (AMD EPYC).", "r²SCAN single point with independent-particle optics (36 atoms, 81 k-points, 301 bands, k·p interpolation between the k-points, spin-polarised): 5.8 min on 16 vCPUs (Intel Xeon).", "r²SCAN single point with independent-particle optics (36 atoms, 81 k-points, 1 k-point for the optics, 82 empty bands, spin-polarised): 6.6 min on 16 vCPUs (Intel Xeon).", "Together these used 5.7 vCPU-hours."]}}